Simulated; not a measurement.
{"material": "amorphous Hf₅₃Al₄₇ oxynitride with 20% N", "nominal_atomic_percent": {"Al": 18.05, "Hf": 20.35, "N": 12.32, "O": 49.28}, "how_its_cells_were_made": "The learned potential PET-MAD-S 1.6 cooled 6 melts of about 99 atoms (starting temperature 4100 to 4500 K) at 90 to 99 K/ps, with its pressure corrected to DFT's, to 45% of their starting temperature, and then to 300 K in a few ps. VASP, in r²SCAN+rVV10 without spin, then relaxed each glass's atoms and volume at 0 K. Springs kept the hot anions from pairing. So fast a quench leaves more disorder than a real glass has, and the composition may really crystallise or unmix.", "cells": 6, "density": {"method": "The volume that VASP's r²SCAN+rVV10 gave after the learned potential's quench.", "known_error": "It was 4% from the measured density (root mean square) in 45 oxide glasses and dense films.", "g_per_cm3": 7.21}, "thermal_conductivity": {"method": "Calculated by the harmonic theory of Allen and Feldman, in r²SCAN+rVV10 without spin, by our plane-wave PAW DFT code. That relaxed each cell's atoms again at its volume, to 0.003 eV/Å, and found its force constants by perturbation theory, at 500 eV and Γ. They were interpolated to 4×4×4 wavevectors, with the long-ranged forces of the Born charges. A mode's diffusivity sums its couplings to the others by the heat flux, and we gave that sum's delta function a Gaussian's standard deviation of 1.3 to 1.4 meV, which is four spacings of the lower half of the modes. The modes have Bose–Einstein statistics, and the structure is frozen at every temperature. Anharmonicity, the long free paths of sound waves, any electrons' heat and a film's interfaces are left out.", "known_error": "It usually reads low, and it failed its check on films. For about 55 bulk oxide glasses at room temperature, it gave a median 0.8 of the measured value, and 0.65 to 1.1 for eight in ten. About a quarter of those were measured as diffusivities, which we multiplied by our own heat capacities. For 19 oxide and nitride films the median was 0.8 too, but that range was 0.5 to 1.6, and it predicted the changes between one laboratory's films no better than assuming none. In–Zn and In–Ga–Zn oxides read 0.45 to 0.75, and no oxide of Hf or Zr could be checked. Other temperatures are nearly unchecked, and the cold values can be much lower still, as Si₃N₄'s was at 100 K.", "numerical_tests": "In tests on three to fourteen oxide cells each, other k-points, a higher cutoff or HSE06 moved the value at 300 K by under 2%. Twice the atoms moved Al₂O₃'s by 2%, and SiO₂'s by −1 ± 8%. VASP's force constants, with our own sum, agreed within 3% in two cells.", "cautions": ["Some of these results are doubtful; see the notes after them."], "at_300_k_w_per_m_k": 0.847, "its_standard_error_over_the_cells": 0.02, "by_cell_at_300_k_w_per_m_k": {"1": 0.795, "2": 0.81, "3": 0.866, "4": 0.862, "5": 0.902, "6": 0.85}, "thermal_diffusivity_at_300_k_mm2_per_s": 0.339, "by_temperature_w_per_m_k": {"100 K": 0.363, "150 K": 0.53, "200 K": 0.666, "250 K": 0.77, "300 K": 0.847, "400 K": 0.948, "500 K": 1.01, "600 K": 1.04}, "notes_on_the_results": {"cautions": ["In cell 2, some interpolated modes away from Γ are imaginary, and are left out."]}}, "minimum_thermal_conductivity": {"method": "Cahill and Pohl's formula, for comparison, with the speeds of sound from Voigt's averages of VASP's r²SCAN+rVV10 elastic constants. For those a learned potential proposed how the ions follow a strain.", "known_error": "For about 75 oxides and nitrides, the value at 300 K was a median 1.0 times the measured one, and 0.7 to 1.6 for eight in ten. Such cells' Young's moduli average about a fifth under the measured ones, so the speeds are probably a tenth low.", "longitudinal_and_transverse_speeds_km_per_s": [5.55, 2.94], "at_300_k_w_per_m_k": 1.1, "at_high_temperature_w_per_m_k": 1.2}, "thermodynamics": {"method": "Our harmonic sums over the same r²SCAN+rVV10 modes of our DFT code, at constant volume.", "known_error": "They weren't checked against measurements. They leave out anharmonicity, expansion, the glass transition and the configurational entropy.", "heat_capacity_j_per_g_k": {"100 K": 0.128, "150 K": 0.2, "200 K": 0.261, "250 K": 0.31, "300 K": 0.347, "400 K": 0.396, "500 K": 0.425, "600 K": 0.443}, "vibrational_entropy_at_300_k_j_per_k_and_mole_of_atoms": 17.2, "zero_point_energy_mev_per_atom": 77.7}, "vibrations": {"method": "Our sums over the same harmonic r²SCAN+rVV10 modes and Allen–Feldman diffusivities of our DFT code, with the cells pooled. A participation ratio is 1 where all atoms share a mode's energy equally.", "known_error": "They weren't checked against measurements. In four cells of various glasses, VASP's wavenumbers agreed within about 5 cm⁻¹ (root mean square). So small a cell describes the lowest band poorly, and overstates a localised mode's participation ratio.", "columns": ["per cent of the modes", "their mean diffusivity in mm²/s", "per cent of the conductivity at 300 K", "their mean participation ratio at Γ", "per cent of the infrared intensity at Γ, by the Born charges of every cell"], "by_wavenumber_per_cm": {"0 to 50": [1.1, 1.094, 4.9, 0.17, 0.1], "50 to 100": [6.2, 0.488, 12.4, 0.17, 0.6], "100 to 150": [8.2, 0.355, 11.8, 0.2, 1.1], "150 to 200": [7.2, 0.309, 8.8, 0.3, 2.9], "200 to 250": [6.9, 0.313, 8.2, 0.37, 4.2], "250 to 300": [6.8, 0.335, 8.2, 0.39, 7.0], "300 to 350": [6.5, 0.315, 7.0, 0.39, 5.6], "350 to 400": [6.8, 0.314, 6.8, 0.38, 10.7], "400 to 450": [6.9, 0.33, 6.8, 0.38, 8.2], "450 to 500": [6.9, 0.325, 6.2, 0.36, 11.5], "500 to 550": [6.7, 0.303, 5.1, 0.35, 10.0], "550 to 600": [5.6, 0.281, 3.6, 0.32, 9.7], "600 to 650": [4.9, 0.286, 2.9, 0.3, 7.2], "650 to 700": [4.5, 0.283, 2.4, 0.28, 6.4], "700 to 750": [4.4, 0.267, 1.9, 0.27, 4.9], "750 to 800": [4.0, 0.251, 1.5, 0.21, 4.2], "800 to 850": [3.3, 0.215, 0.9, 0.17, 2.3], "850 to 900": [2.1, 0.188, 0.5, 0.11, 2.1], "900 to 950": [1.1, 0.091, 0.1, 0.04, 1.2], "950 to 1000": [0.1, 0.028, 0.0, 0.02, 0.1]}}, "dielectric_response": {"method": "Perturbation theory in r²SCAN+rVV10 by our DFT code, on a shifted 2×2×2 mesh, with the ions' part from the harmonic modes at Γ. One soft mode can dominate that part in a cell, so these are medians over every cell.", "known_error": "These weren't themselves checked against measurements. In 356 oxide cells both constants were a median 2% above those of a method in VASP, whose static constant erred by about 25% against measured oxides. That one was 1.6 to 1.8 times too high for five of nine films with much La or Zr, and only 0.4 to 0.6 of the four highest measured constants, those of Nb₂O₅, SrTa₂O₆, LaLuO₃ and a bismuth borate.", "electronic_dielectric_constant": 4.26, "static_dielectric_constant": 17.3, "mean_born_charges_e": {"Al": 2.93, "Hf": 4.72, "N": -2.83, "O": -2.32}}, "run_times": ["r²SCAN+rVV10 relaxation, perturbation theory with a field and Allen–Feldman sums in our DFT code, 6 runs (99 atoms): 541 to 648 s each on 16 vCPUs (AMD EPYC)."]}